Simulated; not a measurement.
{"formula": "La2Au3ZnIn4", "space_group": "P-4m2", "property": "Bader charges", "method": {"name": "r²SCAN, with Bader's analysis of the density", "program": "our DFT code", "known_error": "In our tests on over 100 crystals, our DFT code's and VASP's mean charges of an element differed by 0.01 e in the median, and by about 0.3 e at most, in perchlorates, where our DFT code's match a calculation with all the electrons."}, "notes": ["Sites are numbered by element in the order of the structure's list, and are given only where an element's atoms differ by 0.05 e or more.", "A Bader charge is not an oxidation state: in a salt it's usually smaller, and in an alloy it also counts how the atoms share the space.", "Our own script averages the atoms' charges, and gives any maximum of the density on a bond between two like atoms of a non-metal or metalloid to those atoms.", "Electrons between the atoms, as in an electride, count as an atom's unless the density has a maximum there.", "The values leave out spin–orbit coupling."], "structure": {"cell": {"a": 4.557, "c": 11.499}, "sites": [["La", "2g", 0, 0.5, 0.2439], ["Au", "1a", 0, 0, 0], ["Au", "2g", 0, 0.5, 0.6394], ["Zn", "1b", 0.5, 0.5, 0], ["In", "1c", 0.5, 0.5, 0.5], ["In", "1d", 0, 0, 0.5], ["In", "2g", 0, 0.5, 0.8707]], "relaxed_in": "r²SCAN", "starting_structure": "a calculated one from the Alexandria database"}, "values": {"mean_charges_e": {"La": 1.61, "Au": -1.26, "Zn": -0.15, "In": 0.18}, "charges_of_unlike_sites_e": {"Au1": -1.1, "Au2": -1.34, "In1": 0.33, "In2": 0.33, "In3": 0.03}, "mean_basin_volumes_Å3": {"La": 24.5, "Au": 27.9, "Zn": 18.8, "In": 21.8}}, "ground_state": {"method": "r²SCAN", "program": "our DFT code", "energy_above_hull_meV_per_atom": 22, "magnetic_order": "none"}, "repeats": [{"of": "Bader's analysis", "report": ["The program critic2 divided VASP's r²SCAN density of our DFT code's structure among the atoms by Bader's method.", "Bader charges, in e, as each element's mean: La +1.60, Au −1.25, Zn −0.15 and In +0.18.", "Where an element's atoms differ, their charges by site are: Au1 −1.10, Au2 −1.33, In1 +0.33, In2 +0.32 and In3 +0.03."]}], "run_times": {"this_property": ["Our DFT code, r²SCAN single point with Bader charges (10 atoms, 384 k-points): 48 s on 4 vCPUs (AMD EPYC)."]}}